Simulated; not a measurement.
{"material": "amorphous SiO₂/largely crystalline HfO₂ with an oxide layer of 75% Sn and 25% Li", "family": "dipole layers between amorphous silica and largely crystalline hafnia", "design": {"dopant": "Sn", "codopant": "Li", "share": 25}, "added_cations_1e14_per_cm2": {"Li": 1.81, "Sn": 5.44}, "method": "Learned potentials made this structure. NEP89 quenched the two films, and PET-MAD relaxed them, and then, with every mass set to 25 u, melted the middle of the stack at 5000 K, held it at 3200 K for 4.5 ps, cooled it to 1400 K in 9 ps and then to 100 K, and relaxed it. r²SCAN at 500 eV (PAW, Γ point, dipole correction) then relaxed it for up to 12 steps, towards 0.12 eV/Å. Atoms tagged 0 stayed where the potentials put them, and those tagged 2 moved as one body. The undoped stacks' and crystalline oxides' values were calculated beforehand in the DFT code, with the same PAW files. A threshold shift is the vacuum step of a blank, which is the same stack with a layer of HfO₂, less this stack's.", "check_against_measurements": "This method missed its check: for six elements, differences between mean shifts were 0.32 V off, where 0.25 was allowed and predicting no change gives 0.44. That supports a large change's direction, and not its size. The other quantities are unchecked. No measured shift was compared for Li. No measured shift was compared for Sn.", "limits": "There is no silicon channel, gate metal or fixed charge, and the layer was put at the interface by hand. The potentials have no explicit long-range electrostatics. PET-MAD's energies favour large dipoles more than r²SCAN's do, so it probably exaggerates differences between layers. The slab's free faces can set its gap. The melt's height is fixed by an assumed volume for each oxide, which the added thickness mostly repeats.", "note": "This is one small glass. Its step scatters from glass to glass by 0.6 to 1.2 V, depending on the layer, so only the mean of many is a prediction. A state's shares are as the DFT code divides it among the atoms, and another division would give other shares.", "zero_of_the_shifts": "The blank only adds HfO₂ to HfO₂, which should shift nothing, yet its vacuum step lies 0.26 ± 0.05 V from that of the stack with no layer, for an unknown cause. So the zero of these shifts is unsure by about that much, and those from the blank were mostly more negative than the measured ones.", "threshold_shift_of_all_cells_V": {"mean": -0.307, "standard_error": 0.076, "cells": 122, "mean_from_the_stack_with_no_layer": -0.059}, "r2SCAN": {"vacuum_step_hafnia_less_silica_eV": -2.446, "slab_gap_eV": 3.472, "highest_filled_state_shares": {"Si": 0.03, "O": 0.94, "Hf": 0.0, "Sn": 0.0, "Li": 0.03}, "lowest_empty_state_shares": {"Si": 0.02, "O": 0.56, "Hf": 0.19, "Sn": 0.22, "Li": 0.0}, "threshold_shift_V": 1.205, "largest_force_left_eV_per_angstrom": 0.084, "dopants": {"Li": {"effective_coordination_number": 2.97, "oxygen_bond_angstrom": 1.934, "share_of_its_oxygens_on_Si": 0.83, "share_of_its_oxygens_on_Hf": 0.67}, "Sn": {"effective_coordination_number": 5.08, "oxygen_bond_angstrom": 2.022, "share_of_its_oxygens_on_Si": 0.5, "share_of_its_oxygens_on_Hf": 0.53}}, "Si_O_Si_bridges": 37, "oxygens_on_one_Si": 22, "O_O_bonds": 0}, "structure_from_the_learned_potentials": {"cell_angstrom": [10.5, 10.5, 29.0], "elements": "Si Si O O O O Si Si O Si Si Si O O Si O O O O O Si Si Si O Si Si O O Si Si O Si O O O O O Si Si O O O O O O O O O O O Si O Si O O O Si O O O Si O O O O O O O O Si Si O O O O O Hf Hf Hf O O O Hf O O O O O Hf O Hf O Hf O O O O Hf O O Hf O Hf Hf Hf O O Hf Hf O Hf O O O O O Hf O O O O O Hf Hf Hf O Hf O Hf O O O O O O Hf O O O O O Hf O Hf O O Sn Sn O O Li O O Sn Li O Sn Sn O O O O O O Sn", "tags": "111011101000100000101010100111110001000011100110010010100101111001100101112111111212122221212121122212221112112222121112212121122211112222221121111111111111111111111", "positions_angstrom": [[3.44, 2.248, 15.467], [8.183, 1.017, 9.289], [2.019, 5.748, 9.661], [2.651, 1.291, 7.263], [0.832, 7.858, 17.913], [4.995, 7.177, 14.759], [4.157, 9.514, 12.274], [8.625, 1.405, 6.154], [7.402, 2.195, 10.127], [2.862, 2.906, 7.194], [1.826, 6.92, 8.547], [10.411, 3.842, 6.104], [4.568, 5.146, 10.154], [6.499, 3.457, 7.427], [7.624, 4.631, 7.471], [4.256, 3.054, 6.272], [7.015, 5.874, 6.647], [8.949, 10.359, 5.731], [8.062, 9.399, 13.097], [7.37, 8.236, 5.606], [8.434, 0.39, 13.492], [3.783, 0.12, 7.301], [3.08, 4.546, 9.932], [3.461, 9.398, 6.27], [7.918, 6.057, 10.24], [7.291, 8.768, 8.812], [8.755, 1.414, 7.797], [3.563, 3.13, 14.091], [9.632, 4.442, 11.953], [7.182, 2.591, 11.689], [0.067, 3.235, 11.389], [5.374, 4.987, 11.544], [2.096, 7.242, 5.4], [6.136, 8.044, 7.922], [7.091, 1.838, 5.668], [10.168, 5.152, 13.295], [9.135, 4.276, 7.017], [0.604, 6.722, 5.888], [6.324, 7.329, 6.458], [3.176, 3.6, 8.652], [1.886, 1.229, 12.769], [9.992, 0.796, 13.147], [5.649, 3.295, 11.787], [7.843, 4.937, 9.035], [9.776, 2.42, 5.522], [7.691, 7.653, 9.947], [1.564, 8.396, 9.191], [1.421, 3.504, 6.687], [3.222, 7.095, 7.723], [9.344, 5.692, 10.93], [3.409, 7.758, 6.245], [8.639, 8.682, 7.853], [6.674, 4.222, 16.416], [4.869, 7.239, 5.736], [3.223, 8.969, 11.079], [10.0, 7.893, 5.623], [8.78, 8.806, 6.204], [1.697, 0.444, 10.105], [7.026, 10.352, 9.06], [6.761, 5.754, 11.348], [0.527, 4.922, 14.682], [5.551, 4.504, 15.336], [0.159, 3.464, 15.214], [5.224, 0.85, 7.076], [3.758, 9.966, 8.762], [7.345, 1.367, 12.718], [2.741, 3.575, 11.187], [0.204, 5.249, 5.267], [0.657, 6.54, 7.505], [2.519, 9.593, 9.772], [5.748, 2.313, 6.555], [9.384, 0.538, 10.24], [3.288, 3.159, 16.784], [2.054, 1.367, 15.442], [7.919, 2.538, 23.727], [2.748, 9.359, 16.244], [5.062, 4.23, 19.639], [2.146, 6.171, 18.169], [10.008, 7.887, 19.524], [0.746, 0.791, 18.005], [3.745, 2.775, 19.484], [2.669, 6.043, 23.721], [4.906, 7.674, 19.647], [10.36, 2.541, 23.67], [9.144, 2.624, 19.223], [7.921, 6.037, 23.722], [2.662, 9.542, 23.725], [10.314, 7.794, 21.714], [9.065, 7.79, 23.3], [9.023, 9.64, 19.658], [6.478, 9.538, 22.2], [3.715, 5.803, 19.405], [9.066, 0.787, 23.302], [0.97, 6.173, 20.019], [7.592, 4.285, 21.911], [0.184, 9.092, 15.133], [5.691, 9.498, 20.062], [3.812, 0.79, 23.3], [5.064, 0.788, 21.716], [7.594, 0.786, 21.914], [4.445, 8.152, 16.388], [5.065, 7.788, 21.713], [3.812, 7.791, 23.297], [3.815, 4.29, 23.302], [5.106, 0.913, 19.529], [3.371, 8.169, 18.467], [6.21, 2.557, 20.132], [1.229, 6.043, 22.194], [9.578, 7.64, 15.9], [1.224, 4.307, 18.19], [6.479, 6.037, 22.199], [7.593, 7.79, 21.912], [5.064, 4.289, 21.717], [10.316, 0.79, 21.714], [8.983, 5.864, 19.456], [10.361, 6.042, 23.667], [9.994, 0.851, 19.637], [8.739, 7.766, 17.767], [3.309, 0.552, 18.568], [2.342, 7.794, 21.906], [2.344, 0.793, 21.909], [6.063, 4.507, 17.947], [6.478, 2.536, 22.2], [1.74, 10.121, 14.547], [1.226, 9.543, 22.195], [6.262, 0.676, 17.996], [2.189, 2.378, 18.293], [10.357, 9.543, 23.67], [1.229, 2.542, 22.197], [2.667, 2.542, 23.726], [4.726, 1.306, 15.458], [3.333, 6.339, 16.513], [1.048, 2.491, 20.089], [7.93, 5.264, 16.569], [5.103, 9.538, 23.668], [9.066, 4.287, 23.298], [5.109, 2.538, 23.674], [5.111, 6.042, 23.673], [7.914, 9.539, 23.733], [2.343, 4.292, 21.911], [1.063, 9.485, 20.012], [10.232, 4.24, 19.617], [10.315, 4.288, 21.712], [6.504, 0.833, 16.096], [4.587, 0.588, 12.023], [5.486, 8.626, 12.361], [6.608, 8.304, 13.931], [0.369, 1.264, 11.332], [5.947, 9.377, 15.576], [2.046, 5.265, 14.234], [9.106, 2.625, 15.768], [8.03, 7.325, 14.818], [5.828, 7.495, 17.832], [1.963, 9.611, 18.139], [0.771, 2.238, 14.065], [7.259, 2.749, 16.233], [3.607, 2.241, 12.298], [7.431, 6.268, 18.208], [4.493, 5.458, 12.75], [3.251, 9.339, 13.618], [0.183, 6.054, 15.821], [8.267, 0.645, 15.093], [6.278, 6.106, 20.041], [8.191, 3.718, 12.234], [3.942, 5.392, 14.64]]}, "structure_after_r2SCAN": {"cell_angstrom": [10.5, 10.5, 29.0], "elements": "Si Si O O O O Si Si O Si Si Si O O Si O O O O O Si Si Si O Si Si O O Si Si O Si O O O O O Si Si O O O O O O O O O O O Si O Si O O O Si O O O Si O O O O O O O O Si Si O O O O O Hf Hf Hf O O O Hf O O O O O Hf O Hf O Hf O O O O Hf O O Hf O Hf Hf Hf O O Hf Hf O Hf O O O O O Hf O O O O O Hf Hf Hf O Hf O Hf O O O O O O Hf O O O O O Hf O Hf O O Sn Sn O O Li O O Sn Li O Sn Sn O O O O O O Sn", "tags": "111011101000100000101010100111110001000011100110010010100101111001100101112111111212122221212121122212221112112222121112212121122211112222221121111111111111111111111", "positions_angstrom": [[3.435, 2.302, 15.412], [8.181, 1.016, 9.281], [2.024, 5.752, 9.661], [2.651, 1.291, 7.263], [0.813, 7.999, 17.871], [5.021, 7.221, 14.763], [4.174, 9.516, 12.263], [8.625, 1.405, 6.154], [7.41, 2.209, 10.11], [2.862, 2.906, 7.194], [1.826, 6.92, 8.547], [10.411, 3.842, 6.104], [4.582, 5.16, 10.147], [6.499, 3.457, 7.427], [7.624, 4.631, 7.471], [4.256, 3.054, 6.272], [7.015, 5.874, 6.647], [8.949, 10.359, 5.731], [8.072, 9.426, 13.088], [7.37, 8.236, 5.606], [8.451, 0.422, 13.456], [3.783, 0.12, 7.301], [3.094, 4.56, 9.919], [3.461, 9.398, 6.27], [7.928, 6.062, 10.228], [7.291, 8.768, 8.812], [8.755, 1.414, 7.797], [3.565, 3.161, 14.03], [9.662, 4.446, 11.908], [7.2, 2.616, 11.667], [0.082, 3.243, 11.31], [5.388, 5.008, 11.537], [2.096, 7.242, 5.4], [6.136, 8.044, 7.922], [7.091, 1.838, 5.668], [10.226, 5.144, 13.247], [9.135, 4.276, 7.017], [0.604, 6.722, 5.888], [6.324, 7.329, 6.458], [3.176, 3.6, 8.652], [1.907, 1.238, 12.738], [10.009, 0.81, 13.101], [5.668, 3.316, 11.783], [7.843, 4.937, 9.035], [9.776, 2.42, 5.522], [7.702, 7.657, 9.946], [1.559, 8.392, 9.199], [1.421, 3.504, 6.687], [3.222, 7.095, 7.723], [9.36, 5.704, 10.909], [3.409, 7.758, 6.245], [8.639, 8.682, 7.853], [6.696, 4.297, 16.401], [4.869, 7.239, 5.736], [3.229, 8.976, 11.078], [10.0, 7.893, 5.623], [8.78, 8.806, 6.204], [1.703, 0.439, 10.101], [7.026, 10.352, 9.06], [6.785, 5.755, 11.351], [0.548, 4.961, 14.658], [5.57, 4.53, 15.308], [0.183, 3.504, 15.204], [5.224, 0.85, 7.076], [3.758, 9.966, 8.762], [7.352, 1.386, 12.691], [2.766, 3.589, 11.178], [0.204, 5.249, 5.267], [0.657, 6.54, 7.505], [2.521, 9.586, 9.765], [5.748, 2.313, 6.555], [9.385, 0.542, 10.234], [3.254, 3.253, 16.698], [2.065, 1.405, 15.388], [7.892, 2.704, 23.692], [2.744, 9.466, 16.215], [5.05, 4.379, 19.606], [2.15, 6.325, 18.155], [9.987, 8.045, 19.486], [0.729, 0.941, 17.96], [3.738, 2.945, 19.396], [2.642, 6.208, 23.686], [4.902, 7.834, 19.606], [10.334, 2.707, 23.635], [9.132, 2.781, 19.216], [7.894, 6.202, 23.687], [2.635, 9.708, 23.69], [10.288, 7.959, 21.678], [9.038, 7.956, 23.265], [9.013, 9.8, 19.617], [6.452, 9.704, 22.165], [3.716, 5.964, 19.391], [9.039, 0.953, 23.267], [0.959, 6.338, 19.995], [7.565, 4.45, 21.875], [0.2, 9.148, 15.088], [5.678, 9.66, 20.035], [3.786, 0.955, 23.265], [5.038, 0.954, 21.68], [7.567, 0.951, 21.879], [4.437, 8.26, 16.341], [5.038, 7.953, 21.678], [3.786, 7.956, 23.262], [3.788, 4.456, 23.266], [5.093, 1.067, 19.482], [3.358, 8.324, 18.452], [6.188, 2.712, 20.097], [1.202, 6.208, 22.159], [9.604, 7.716, 15.874], [1.235, 4.464, 18.171], [6.452, 6.202, 22.164], [7.566, 7.955, 21.877], [5.038, 4.454, 21.682], [10.289, 0.955, 21.679], [8.974, 6.007, 19.426], [10.335, 6.208, 23.632], [9.987, 1.008, 19.599], [8.726, 7.891, 17.741], [3.283, 0.699, 18.554], [2.316, 7.959, 21.871], [2.317, 0.958, 21.873], [6.05, 4.634, 17.91], [6.451, 2.701, 22.165], [1.746, 10.173, 14.47], [1.199, 9.708, 22.16], [6.236, 0.778, 17.956], [2.17, 2.53, 18.23], [10.33, 9.708, 23.634], [1.203, 2.707, 22.162], [2.641, 2.708, 23.691], [4.738, 1.383, 15.44], [3.338, 6.452, 16.509], [1.039, 2.646, 20.054], [7.94, 5.353, 16.566], [5.077, 9.704, 23.632], [9.039, 4.452, 23.262], [5.083, 2.704, 23.639], [5.084, 6.208, 23.638], [7.887, 9.704, 23.698], [2.317, 4.457, 21.875], [1.045, 9.645, 19.966], [10.23, 4.387, 19.578], [10.289, 4.453, 21.676], [6.516, 0.916, 16.058], [4.609, 0.588, 12.019], [5.502, 8.622, 12.34], [6.624, 8.333, 13.909], [0.377, 1.279, 11.294], [5.955, 9.456, 15.524], [2.077, 5.311, 14.256], [9.086, 2.635, 15.602], [8.046, 7.373, 14.813], [5.818, 7.631, 17.798], [1.95, 9.76, 18.084], [0.829, 2.303, 14.029], [7.283, 2.82, 16.24], [3.633, 2.245, 12.258], [7.419, 6.396, 18.166], [4.52, 5.507, 12.744], [3.284, 9.345, 13.622], [0.174, 6.114, 15.769], [8.287, 0.726, 15.053], [6.282, 6.267, 20.006], [8.228, 3.721, 12.222], [3.971, 5.448, 14.629]]}, "run_times": ["melt and quench of 2 cells with the learned potential PET-MAD, 64 runs (165 atoms): 2,043 to 7,352 s each on 4 vCPUs (AMD EPYC, Intel Xeon).", "r²SCAN relaxation, 126 runs (165 atoms): 115 to 735 s each on 16 vCPUs (AMD EPYC, Intel Xeon).", "HSE06 single point, 3 runs (165 atoms): 440 to 572 s each on 16 vCPUs (AMD EPYC)."]}